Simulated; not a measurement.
{"formula": "Ba2InV3O11", "space_group": "P2_1/c", "property": "spin–orbit splittings at the band edges", "method": {"name": "r²SCAN with spin–orbit coupling", "program": "dft", "known_error": "In our tests on 11 semiconductors with no atom heavier than tellurium, r²SCAN's split-off energies were typically 5% under the measured ones (in Carrier and Wei, arXiv:cond-mat/0403409), while its gaps are usually too narrow, and its spin splittings have had only one test against measurement (Sakano et al., arXiv:1205.3005)."}, "notes": ["The bands, and so the gap, were made self-consistent with spin–orbit coupling, with no atom moved.", "The crystal has an inversion, which with time reversal keeps every level twofold, so no band's spins are split.", "Coordinates of k are in the reciprocal axes of the conventional cell.", "The remaining notes are on the crystal's structure and ground state.", "In our tests on thirteen oxides of pentavalent V, the gap in r²SCAN was from 13% narrower than the measured one to 30% wider, and more often wider."], "caution": "The crystal's structure or ground state is in some doubt; see the notes after the results.", "values": {"r²SCAN_gap_without_the_coupling_eV": 3.55, "r²SCAN_gap_with_the_coupling_eV": 3.55, "valence_top_at": "zone-boundary point k = (0.5, 0.5, −0.5)", "conduction_bottom_at": "zone-boundary point k = (0.5, 0, 0)", "valence_spin_splitting_meV": 0, "valence_spin_splitting_coefficient_α_eV_Å": 0, "conduction_spin_splitting_meV": 0, "conduction_spin_splitting_coefficient_α_eV_Å": 0}, "structure": {"cell": {"a": 12.111, "b": 7.576, "c": 11.341, "beta": 103.51}, "sites": [["Ba", "4e", 0.0572, 0.2476, 0.3897], ["Ba", "4e", 0.2771, 0.7186, 0.9438], ["In", "4e", 0.4986, 0.5004, 0.7432], ["V", "4e", 0.1869, 0.0192, 0.1713], ["V", "4e", 0.1894, 0.0181, 0.6736], ["V", "4e", 0.4081, 0.2306, 0.9772], ["O", "4e", 0.1132, 0.561, 0.7667], ["O", "4e", 0.1164, 0.5639, 0.0419], ["O", "4e", 0.1263, 0.5571, 0.5344], ["O", "4e", 0.1296, 0.5595, 0.2803], ["O", "4e", 0.1625, 0.2493, 0.666], ["O", "4e", 0.2914, 0.1444, 0.448], ["O", "4e", 0.3257, 0.5462, 0.7168], ["O", "4e", 0.3285, 0.5452, 0.1981], ["O", "4e", 0.3714, 0.0216, 0.9705], ["O", "4e", 0.4889, 0.236, 0.366], ["O", "4e", 0.4907, 0.2326, 0.6271]], "relaxed_in": "r²SCAN", "starting_structure": "a calculated one from the Materials Project"}, "ground_state": {"method": "r²SCAN", "program": "dft", "energy_above_hull_meV_per_atom": 16, "magnetic_order": "none"}, "notes_on_the_results": {"notes": ["Without the coupling, neither edge is a threefold level that lies clear of the other bands, so no split-off energy is given.", "The remaining notes are on the crystal's structure and ground state.", "Started from a learned potential's guess instead, DFT relaxes the crystal into another form, with space group P2_1/c and 14.76 Å³ per atom, which is 17 meV per atom lower, and which the energy above the hull doesn't count."]}, "run_times": {"this_property": ["r²SCAN+SOC single point with band energies (68 atoms, 12 k-points, with a search for the band edges over many further k-points): 2.5 min on 16 vCPUs (Intel Xeon)."]}}